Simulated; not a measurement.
{"property": "XPS core-level shifts at a defect", "host": "wurtzite AlN", "formula": "AlN", "space_group": "P6_3mc", "defect": "B on a site of Al next to an interstitial N", "symbol": "B_Al–N_i(+3)", "charge": 3, "series": ["Core-level shifts of B in wurtzite AlN", "Core-level shifts of the host's atoms around a guest on a site of Al next to an interstitial N in wurtzite AlN"], "method": "Every value is calculated by DFT, and not measured, in the plane-wave PAW program VASP 6.6.1. The cell has 160 sites, on a lattice from r²SCAN in our DFT code, with one mean-value k-point, a cutoff of 410 eV and the PAW files Al_GW, B_GW and N. The start is the lowest state of this charge in an earlier search of many sites, shapes and spins, in r²SCAN and HSE06. Its relaxation is in the meta-GGA r²SCAN, as a closed shell. That state's bonds, charges and core levels are used to choose at most three atoms, within 5.5 Å of the defect. On that structure, r²SCAN, the screened hybrid HSE06 and the GGA PBEsol give each one's binding energy as the difference of two total energies (ΔSCF), without and with a whole core hole. Its electron leaves the cell, the valence electrons relax, and the atoms and the other core electrons are held. The hole has no spin, and there is no spin–orbit coupling. Such an energy holds a constant of the PAW file, so only its shift is given, from a reference in the same supercell. Our own code aligns each cell with the perfect one by its far atoms' core levels, and takes out the potential of a charged defect's images, as Kumagai and Oba's point charges (Phys. Rev. B 89, 195205) in the crystal's calculated static permittivity. Bader charges are from critic2, with the smooth valence density summed in the whole density's basins, so they can differ from all-electron ones. The warm-ups start from neutral atoms' density, which in a charged cell draws a harmless warning from VASP's mixer (BRMIX).", "definitions": "A positive shift is to a higher binding energy. It's that between two peaks of one sample, with one Fermi level, in the limit of few defects. A defect that moves the Fermi level also moves all the peaks together, which isn't counted. A charged defect's own potential is counted, with no screening by free carriers or by a nearby defect of the other sign. The initial-state part is from the Kohn–Sham core level in the ground state, and the screening part is the rest, which is negative where the electrons screen the hole better than at the reference. The final state is the one that an SCF with a closed shell reached, and there are no satellites, widths or intensities. Few atoms lie beside a dilute defect, so a shift doesn't show that its peak could be seen. A small v is a vacancy.", "lab_check": "This method missed its lab check, whose mark was a mean miss of 25%. On 36 shifts of a host's atom with one or two known bonds changed, r²SCAN's mean miss was 0.63 eV, or 56% of the measured shifts' mean size (59% in HSE06 and 52% in PBEsol). Of the 34 that were measured at 0.3 eV or more, it gave 33 the right sign and 1 almost no shift, but it gave the smaller shift of Si–H in silicon the wrong sign. All are lines of O, C, Si, Ge or As, so no metal's line was checked, and none was measured at a lone defect in a bulk crystal. They are of the same bond at a surface, at an interface or in a film, where its strain, screening and charge differ. Our shift was too large in 13 of the 14 where our defect was charged (mostly O–H), and too small in 15 of the 22 where it was neutral. On 6 shifts between two forms of a guest, mostly in heavily doped or implanted samples, r²SCAN's mean miss was 2.55 eV (89%), with every sign right. Most of that miss is from two shifts in SiO₂ between forms of opposite charge, which it made about 2.5 times too large.", "known_error": "In our tests in r²SCAN, a cell about twice as large moved 35 shifts at 16 charged defects by a mean 0.02 eV (1.5% of their mean size) and at most 0.08, and 12 shifts at 6 neutral ones by a mean 0.04 eV (6%) and at most 0.15, at a deep defect in silicon. A cutoff of 600 eV with harder PAW files for the light elements moved 20 shifts by a mean 0.01 eV (0.7%). Like atoms' core levels in the perfect cells differ by up to 0.04 eV, and mostly by under 0.01, so a shift of under 0.1 eV means little. Searching 61 defects again, with three times the random moves, found a lower state at 7 of their 183 stable charges (4%).", "notes": ["In our test on one pair of gas molecules, the frozen core of this PAW file for B made the B 1s shift 7% larger than all-electron ΔSCF's in PySCF.", "In our tests on a few gas molecules, the frozen core of this PAW file for Al put two Al 2p shifts a mean 0.15 eV (12%) off all-electron ΔSCF's in PySCF."], "lines": [{"line": "B 1s", "atom": "B2", "which": "the defect's own B", "neighbours_in_r²SCAN": "3 N at 1.45 to 1.48 Å", "Bader_charge_in_r²SCAN_e": 2.19, "against": "the line of B_Al(0) in the same crystal", "shift_eV": {"r²SCAN": 1.7, "HSE06": 1.77, "PBEsol": 1.47}, "agreement_between_methods": "The three methods agree on the sign. They span 0.30 eV, or 18% of their mean size.", "parts_in_r²SCAN_eV": {"initial_state": 1.45, "screening": 0.25}, "alignment_and_images_included_in_r²SCAN_eV": 1.28, "reference_sites_in_r²SCAN": [{"neighbours": "4 N at 1.66 to 1.68 Å", "Bader_charge_e": 2.13}]}, {"line": "N 1s", "atom": "N1", "which": "part of the defect itself, on no site of N's own or sharing one", "neighbours_in_r²SCAN": "2 N at 1.30 to 1.35 Å and 1 B at 1.48 Å", "Bader_charge_in_r²SCAN_e": -0.48, "against": "the line of N in the perfect crystal", "no_value": {"r²SCAN": "With the core hole, the far atoms feel about half of the usual charge or less, by a rough test of ours. So unless a filled defect level is only polarised, the valence band may have given the defect much of an electron, leaving a hole spread over the cell, whose energy this cell can't give."}}, {"line": "Al 2p", "atom": "Al17", "which": "the Al whose bonds the defect changes most, or one of several such, which is on or near a site of its own, 3.1 Å from the nearest part of the defect", "neighbours_in_r²SCAN": "4 N at 1.83 to 2.31 Å", "Bader_charge_in_r²SCAN_e": 2.37, "against": "the line of Al in the perfect crystal", "shift_eV": {"r²SCAN": 2.05, "HSE06": 2.14, "PBEsol": 1.98}, "agreement_between_methods": "The three methods agree on the sign. They span 0.16 eV, or 8% of their mean size.", "parts_in_r²SCAN_eV": {"initial_state": 2.1, "screening": -0.05}, "alignment_and_images_included_in_r²SCAN_eV": 1.16, "reference_sites_in_r²SCAN": [{"neighbours": "4 N at 1.89 to 1.90 Å", "Bader_charge_e": 2.4}]}], "structure_in_r²SCAN": {"shape": "One N lies 0.72 Å from a 4-fold site of Al, with 2 N at 1.30 to 1.35 Å and 1 B at 1.48 Å. One B lies 0.76 Å from a 4-fold site of Al, with 3 N at 1.45 to 1.48 Å. Those two atoms are 1.48 Å apart.", "largest_force_eV_per_Å": 0.03, "triplet_above_the_closed_shell_at_this_structure_and_k_point_eV": 1.51, "nearest_and_most_shifted_atoms": {"columns": "atom, x, y and z (Å from the defect's middle), Bader charge (e), and initial-state shift (eV; Al 2p, B 1s and N 1s) from its own site in the perfect crystal, or for one of the defect's own atoms from its reference", "rows": ["N1 -0.531 0.308 0.413 -0.48 +7.93", "B2 0.531 -0.308 -0.413 +2.19 +1.45", "N3 -0.354 0.208 1.698 -1.02 +4.95", "N4 -1.533 0.887 -0.289 -1.22 +4.51", "N5 0.183 -1.701 -0.631 -2.30 +2.51", "N6 1.560 0.694 -0.633 -2.30 +2.50", "Al7 -1.800 1.040 2.632 +2.40 +1.42", "Al8 1.601 0.866 -2.575 +2.40 +1.38", "Al9 0.052 -1.821 -2.577 +2.40 +1.38", "Al10 3.197 -0.071 0.015 +2.40 +1.36", "N11 0.015 -0.008 -3.061 -2.38 +1.41", "Al12 1.669 -2.742 0.015 +2.40 +1.36", "Al13 -3.247 -0.042 0.124 +2.40 +1.65", "Al14 -1.594 2.840 0.126 +2.40 +1.65", "N15 3.177 -1.831 -0.574 -2.39 +1.08", "N16 -1.604 2.764 1.981 -2.38 +1.30", "Al17 1.656 0.960 2.549 +2.37 +2.10", "Al18 0.008 -1.928 2.548 +2.37 +2.09", "Al19 -1.522 0.881 -2.534 +2.38 +1.90"]}, "references": {"B_Al(0)": "One B lies on a 4-fold site of Al, with 4 N at 1.66 to 1.68 Å."}, "primitive_cell_Å": ["3.1071 0.0000 0.0000", "-1.5536 2.6908 0.0000", "0.0000 0.0000 4.9789"], "supercell_matrix": [[-4, 0, 0], [1, -2, 2], [2, 5, 0]], "nearest_image_Å": 12.4}, "run_times": ["r²SCAN relaxation in VASP, with core levels and a triplet's single point, 2 runs (160 to 161 atoms): 528 to 589 s each on 16 vCPUs (AMD EPYC).", "r²SCAN relaxation of the perfect cell in VASP, with core levels (160 atoms): 205 s on 16 vCPUs (AMD EPYC).", "r²SCAN single point in VASP, and its Bader charges in critic2, 3 runs (160 to 161 atoms): 189 to 316 s each on 16 vCPUs (AMD EPYC, Intel Xeon).", "r²SCAN single points without a core hole and with each, in VASP, from a semilocal warm-up, 4 runs (160 to 161 atoms): 252 to 915 s each on 16 vCPUs (AMD EPYC, Intel Xeon).", "HSE06 single point without a core hole, in VASP, from a semilocal warm-up, 3 runs (160 to 161 atoms): 413 to 627 s each on 16 vCPUs (Intel Xeon).", "HSE06 single point with a core hole, in VASP, from a semilocal warm-up, 5 runs (160 to 161 atoms): 383 to 471 s each on 16 vCPUs (AMD EPYC).", "PBEsol single points without a core hole and with each, in VASP, from a semilocal warm-up, 4 runs (160 to 161 atoms): 89 to 360 s each on 16 vCPUs (AMD EPYC, Intel Xeon).", "PBEsol single point without a core hole, in VASP, from a semilocal warm-up (160 atoms): 59 s on 16 vCPUs (Intel Xeon)."]}